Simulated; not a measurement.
{"material": "GaN with Ca on 12.5% of the cation sites and compensating vacancies on 4.17% of the N sites, stress-free", "wanted": "its permittivity, stiffness and piezoelectric constants", "series": ["Wurtzites with 6 Ca on cation sites and 2 anion vacancies, in a cell of 48 formula units, stress-free: the host changes", "GaN with 6 X on cation sites and 2 anion vacancies, in a cell of 48 formula units, stress-free: the element X changes", "GaN with 3n Ca on cation sites and n anion vacancies, in a cell of 48 formula units, stress-free: the number n changes"], "method": "Plane-wave PAW DFT in our DFT code, at 0 K, in a neutral periodic cell of 48 formula units, Ga42Ca6N46, with a smooth cutoff centred at 570 eV (510 in HSE06). Structures were searched with the learned potential PET-MAD, and relaxed on the forces of r²SCAN+rVV10. The cations are in one fixed quasi-random arrangement. Vacancies and guest anions are on the lowest sites that a search of the stress-free phase found. The cell's a and c are relaxed, and it keeps its hexagonal shape. Values in r²SCAN, PBEsol, LDA and HSE06 are each relaxed again in that functional, on its own lattice. Gaps are between the last filled and the first empty level on four k-points that include Γ, after a search for lower electronic states. Optical permittivities and Born charges are by perturbation theory, on k-points that our DFT code refines. The ions' harmonic response, the stiffness and the Berry phases are by finite differences on a shifted 2×2×2 k-mesh, and in HSE06 on those four points.", "definitions": "Permittivities are relative and at fixed strain, stiffnesses are at fixed field, and piezoelectric constants are the proper ones. All are those of one domain, with no part from moving walls, hopping defects or a change of phase. Axis 3 is c, from a cation to the anion that it bonds along c, and the tensors are averaged about it. d33f = e33/C33 and e31f = e31 − e33·C13/C33 are a clamped film's, kt² = e33²/(e33² + ε₀·ε33·C33), and the sound speed is the longitudinal one at open circuit. The effective polar frequency is that at which one vibration with all the Born charges' strength would give the ions' part of the permittivity. The shifts are means along axis 3, for a field or a strain along it, and linearity is tested only there. Coordinations are Hoppe's effective ones.", "known_errors": ["Mean errors of r²SCAN+rVV10 against measurements at room temperature, with marks that were set beforehand: undoped wurtzites' stiffness, 5% on 15 values (mark 10%); undoped wurtzites' piezoelectric constants, 17% on 6 values (mark 20%); undoped wurtzites' static permittivity, 8% on 5 values (mark 15%); d33 in wurtzite alloys other than AlScN, 57% on 4 values (mark 30%), which misses; their gain in d33, 37% on 6 changes with doping (mark 50%); wurtzites' optical permittivity, 12% on 11 values (mark 10%) and 37% on 5 changes with doping (mark 50%), which misses.", "For GaN alone, the sizes were off by these amounts: static permittivity +0 to +1% (2 values); stiffness −2 to +5% (5 values); optical permittivity +1% (1 value).", "Most alloys' measured values are films' or resonators', and laboratories differ by up to about half, so that error may not all be the method's. Strained films, GaN's piezoelectric constants and hosts other than AlN, GaN and ZnO weren't checked against measurements.", "Against denser k-meshes, in three alloys, the semilocal permittivities, stiffnesses and e33 moved by 0.2% at most, and the shears' e by under 2%.", "In 8 polar cells VASP, along our DFT code's patterns of shifts, differed on average by 12.6% in the ions' part of ε33, 1.2% in e33 and 0.3% in C33.", "In 12 nitride alloys, the standard deviation between two or three quasi-random arrangements was 0 to 8% in e33, 1 to 12% in d33f and 0 to 5% in ε33."], "doubts": ["Some of these results are doubtful; see the notes after them."], "phases": {"wurtzite": {"static_permittivity_33": {"r²SCAN+rVV10": 14.78, "r²SCAN": 13.55, "HSE06": 12.57}, "static_permittivity_11": {"r²SCAN+rVV10": 11.52, "r²SCAN": 11.16, "HSE06": 10.35}, "optical_permittivity_33": {"r²SCAN+rVV10": 6.32, "r²SCAN": 6.33, "HSE06": 5.53}, "optical_permittivity_11": {"r²SCAN+rVV10": 6.13, "r²SCAN": 6.21, "HSE06": 5.42}, "e33_C_per_m2": {"r²SCAN+rVV10": 1.32, "r²SCAN": 1.37, "HSE06": 1.41}, "e31_C_per_m2": {"r²SCAN+rVV10": -0.32, "r²SCAN": -0.68, "HSE06": -0.65}, "e15_C_per_m2": {"r²SCAN+rVV10": -0.36, "r²SCAN": -0.35, "HSE06": -0.35}, "d33_pm_per_V": {"r²SCAN+rVV10": 6.3, "r²SCAN": 7.8, "HSE06": 7.9}, "d31_pm_per_V": {"r²SCAN+rVV10": -2.4, "r²SCAN": -4.0, "HSE06": -3.9}, "d15_pm_per_V": {"r²SCAN+rVV10": -4.8, "r²SCAN": -5.1, "HSE06": -4.8}, "d33f_pm_per_V": {"r²SCAN+rVV10": 4.68, "r²SCAN": 5.11, "HSE06": 5.26}, "e31f_C_per_m2": {"r²SCAN+rVV10": -0.75, "r²SCAN": -1.14, "HSE06": -1.14}, "thickness_coupling_kt2_percent": {"r²SCAN+rVV10": 4.5, "r²SCAN": 5.5, "HSE06": 6.3}, "C33_GPa": {"r²SCAN+rVV10": 281, "r²SCAN": 269, "HSE06": 269}, "C11_GPa": {"r²SCAN+rVV10": 259, "r²SCAN": 246, "HSE06": 257}, "C12_GPa": {"r²SCAN+rVV10": 114, "r²SCAN": 97, "HSE06": 104}, "C13_GPa": {"r²SCAN+rVV10": 93, "r²SCAN": 90, "HSE06": 93}, "C44_GPa": {"r²SCAN+rVV10": 75, "r²SCAN": 68, "HSE06": 72}, "sound_speed_along_c_km_per_s": {"r²SCAN+rVV10": 7.28, "r²SCAN": 7.19, "HSE06": 7.23}, "gap_eV": {"r²SCAN+rVV10": 0.59, "r²SCAN": 0.45, "PBEsol": 0.22, "LDA": 0.21, "HSE06": 1.23}, "lattice_constants_A": {"r²SCAN+rVV10": [3.245, 5.201], "r²SCAN": [3.259, 5.221], "PBEsol": [3.256, 5.218], "LDA": [3.223, 5.167], "HSE06": [3.262, 5.217]}, "no_value": {"PBEsol": "Its gap is under 0.3 eV, so no response was calculated.", "LDA": "Its gap is under 0.3 eV, so no response was calculated."}, "what_explains_them_in_r²SCAN+rVV10": {"c_over_a": 1.603, "mean_u": 0.389, "least_and_most_buckling_of_a_column_A": [0.08, 0.73], "volume_per_cation_site_A3": 23.72, "density_g_per_cm3": 5.561, "by_element": {"Ga": {"coordination": 3.9, "bond_A": 1.949, "bader_charge_e": 1.63, "born_charge_11_33_e": [2.62, 2.76], "shift_against_N_pm_per_MV_per_cm": 0.38, "shift_against_N_pm_per_percent_of_strain": 0.89}, "Ca": {"coordination": 3.3, "bond_A": 2.27, "bader_charge_e": 1.43, "born_charge_11_33_e": [2.29, 2.48], "shift_against_N_pm_per_MV_per_cm": 0.51, "shift_against_N_pm_per_percent_of_strain": 2.52}, "N": {"coordination": 3.8, "bond_A": 1.961, "bader_charge_e": -1.68, "born_charge_11_33_e": [-2.69, -2.85]}}, "largest_shear_stress_that_the_held_shape_leaves_GPa": 0.8, "vacancies'_and_guest_anions'_sites": [{"what": "anion vacancy", "bonded_sites": ["Ca", "Ca", "Ca", "Ga"], "nearest_dopant_A": 2.0, "nearest_vacancy_A": 6.1}, {"what": "anion vacancy", "bonded_sites": ["Ca", "Ca", "Ga", "Ga"], "nearest_dopant_A": 2.0, "nearest_vacancy_A": 6.1}], "effective_polar_frequency_11_33_per_cm": [482, 408], "ions'_part_of_the_permittivity_33": {"linear": 8.46, "between fields of ±1 MV/cm": 8.58}, "with_the_ions_clamped": {"e33_C_per_m2": -0.66, "C33_GPa": 386}, "ions'_part_of_e33_C_per_m2": {"linear": 1.98, "between strains of ±0.5%": 1.99}}}}, "changes": {"from": "GaN, stress-free", "the wurtzite phase's static permittivity along c": {"r²SCAN+rVV10": 4.24, "r²SCAN": 2.92, "HSE06": 2.29, "methods_agree_on_the_sign": "yes"}, "the wurtzite phase's e33, in C/m²": {"r²SCAN+rVV10": 0.53, "r²SCAN": 0.64, "HSE06": 0.64, "methods_agree_on_the_sign": "yes"}, "the wurtzite phase's d33 with its plane clamped, in pm/V": {"r²SCAN+rVV10": 2.72, "r²SCAN": 3.29, "HSE06": 3.34, "methods_agree_on_the_sign": "yes"}, "the wurtzite phase's thickness coupling kt², in %": {"r²SCAN+rVV10": 2.9, "r²SCAN": 4.1, "HSE06": 4.7, "methods_agree_on_the_sign": "yes"}, "the wurtzite phase's C33, in GPa": {"r²SCAN+rVV10": -123, "r²SCAN": -130, "HSE06": -132, "methods_agree_on_the_sign": "yes"}}, "r²SCAN+rVV10_structure_of_the_wurtzite_phase": {"cell_A": [[9.736, 0.0, 0.0], [0.0, 11.242, 0.0], [0.0, 0.0, 10.402]], "fractional_positions": {"Ga": "0.0033 0.0017 0.0030; 0.1720 0.2485 0.0032; 0.9993 0.1635 0.2493; 0.1457 0.4155 0.2493; 0.9998 0.9981 0.5003; 0.1608 0.2559 0.4976; 0.0007 0.1626 0.7548; 0.1311 0.4010 0.7694; 0.9991 0.5083 0.0027; 0.1714 0.7513 0.0035; 0.0033 0.6715 0.2516; 0.1631 0.9174 0.2488; 0.0011 0.5081 0.5094; 0.1584 0.7587 0.5003; 0.0003 0.6783 0.7561; 0.1669 0.9213 0.7554; 0.3365 0.0017 0.0027; 0.5102 0.2378 0.0092; 0.3280 0.1696 0.2512; 0.4875 0.3954 0.2226; 0.5188 0.2509 0.4878; 0.3386 0.1615 0.7481; 0.3319 0.5120 0.0251; 0.4939 0.7544 0.0013; 0.3293 0.6819 0.2636; 0.5039 0.9175 0.2489; 0.5117 0.7574 0.5024; 0.5035 0.9225 0.7540; 0.6723 0.9990 0.0006; 0.8383 0.2495 0.9996; 0.6752 0.1549 0.2506; 0.6745 0.9959 0.5015; 0.8392 0.2428 0.5119; 0.6684 0.1639 0.7484; 0.8334 0.4160 0.7277; 0.6780 0.5051 0.9421; 0.8426 0.7585 0.0050; 0.8382 0.9164 0.2529; 0.6694 0.5062 0.5183; 0.8349 0.7517 0.5026; 0.6705 0.6830 0.7528; 0.8374 0.9206 0.7503", "Ca": "0.3374 0.0106 0.4909; 0.4641 0.4011 0.7861; 0.3471 0.4795 0.4457; 0.3284 0.6597 0.7217; 0.8188 0.4085 0.2847; 0.6614 0.6518 0.2349", "N": "0.0015 0.0018 0.1885; 0.1634 0.2518 0.1874; 0.0014 0.1647 0.4403; 0.1332 0.4114 0.4328; 0.0026 0.0045 0.6902; 0.1712 0.2539 0.6906; 0.0075 0.1686 0.9402; 0.1779 0.4190 0.9450; 0.9979 0.5096 0.1848; 0.1675 0.7518 0.1913; 0.9979 0.6666 0.4408; 0.1484 0.9130 0.4303; 0.0119 0.5109 0.6984; 0.1475 0.7664 0.6856; 0.0036 0.6715 0.9415; 0.1694 0.9185 0.9456; 0.3318 0.0044 0.1950; 0.5036 0.2308 0.1907; 0.3373 0.2108 0.4300; 0.5645 0.4103 0.3942; 0.3335 0.9996 0.7085; 0.5042 0.2389 0.6761; 0.3404 0.1740 0.9388; 0.5164 0.4230 0.0097; 0.3263 0.4999 0.2126; 0.4813 0.7591 0.1854; 0.3345 0.6811 0.4551; 0.5252 0.9116 0.4305; 0.5164 0.7649 0.6895; 0.3349 0.6628 0.9455; 0.5036 0.9203 0.9434; 0.6712 0.9945 0.1866; 0.8337 0.2354 0.1834; 0.6794 0.1612 0.4386; 0.8345 0.4168 0.5068; 0.6721 0.0015 0.6907; 0.8375 0.2444 0.6985; 0.6715 0.1669 0.9369; 0.8444 0.4158 0.9324; 0.8489 0.7585 0.1879; 0.6726 0.6632 0.4560; 0.8373 0.9159 0.4416; 0.6568 0.5076 0.7228; 0.8372 0.7550 0.6931; 0.6715 0.6751 0.9501; 0.8387 0.9212 0.9380"}}, "notes_on_the_results": {"doubts": ["In r²SCAN+rVV10 and r²SCAN the wurtzite phase's gap is under 0.6 eV, where a functional's error in the gap can weigh heavily on the responses."]}, "run_times": ["one phase's search with PET-MAD, and its r²SCAN+rVV10 relaxations in our DFT code, 2 runs (94 atoms): 832 to 956 s each on 8 vCPUs (AMD EPYC).", "r²SCAN+rVV10 relaxations and responses to fields and strains, for 1 phase, in our DFT code (94 atoms): 6,251 s on 16 vCPUs (AMD EPYC).", "the phases relaxed again in r²SCAN, in our DFT code, with steps from PET-MAD (94 atoms): 125 s on 8 vCPUs (Intel Xeon).", "r²SCAN relaxations and responses to fields and strains, for 1 phase, in our DFT code (94 atoms): 5,773 s on 16 vCPUs (Intel Xeon 6975P-C).", "the phases relaxed again in PBEsol, in our DFT code, with steps from PET-MAD (94 atoms): 56 s on 8 vCPUs (AMD EPYC).", "PBEsol relaxations and responses to fields and strains, for 1 phase, in our DFT code (94 atoms): 69 s on 16 vCPUs (Intel Xeon 6975P-C).", "the phases relaxed again in LDA, in our DFT code, with steps from PET-MAD (94 atoms): 356 s on 8 vCPUs (Intel Xeon).", "LDA relaxations and responses to fields and strains, for 1 phase, in our DFT code (94 atoms): 50 s on 16 vCPUs (Intel Xeon).", "HSE06 relaxations and responses to fields and strains, for 1 phase, in our DFT code (94 atoms): 25,802 s on 16 vCPUs (Intel Xeon 6975P-C)."]}